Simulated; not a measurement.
{"formula": "Mg4Rh7P6", "space_group": "Im-3m", "property": "optical response and colour of a metal", "method": {"name": "r²SCAN", "program": "dft", "known_error": "In our tests on 21 metals, its reflectance near 633 nm missed the measured one by 4 percentage points in the median, but by 19 to 28 in copper, TiN and AuAl₂, and in an earlier test by 38 in VN."}, "notes": ["The spectrum is that of independent particles, without local fields or spin–orbit coupling. The free electrons' damping isn't calculated, but taken as 0.1 eV. The transitions between bands are smeared by 0.1 eV, and their lifetimes, which would smooth peaks and dips, are left out.", "A reflectance is a flat surface's at normal incidence, and the colour is that of its mirror reflection in daylight. They and ε are means over polarisations. The film is free-standing and has that mean ε, and the sunlight is AM1.5G. The sphere is far smaller than the wavelength, and a value for a range is a mean over photon energy. The dip is the lowest clear local minimum from 390 to 750 nm, and its place is only rough.", "The lowest plasmon is taken as the first energy at which ε₁ rises through zero with an ε₂ under 2, or under 5 if that zero is sharp. The strongest peak of energy loss can lie far higher. Over 8 eV ε₁ often grazes zero, so the plasmon can be many eV wide, and another zero could have counted. Its energy hasn't been tested against measurement."], "values": {"unscreened_plasma_energy_of_free_electrons_eV": 2.45, "lowest_plasmon_eV": 20.35, "interband_onset_eV": null, "reflectance_percent": {"450 nm": 54, "550 nm": 56, "633 nm": 57, "650 nm": 56}, "permittivity_at_633_nm": {"ε1": 9.9, "ε2": 31}, "dip_in_reflectance": {"wavelength_nm": 490, "reflectance_percent": 46}, "interband_ε2": {"0.5 eV": 25, "0.75 eV": 22, "1 eV": 26, "1.25 eV": 17, "1.5 eV": 21, "2 eV": 31, "3 eV": 17, "5 eV": 6.7}, "colour_CIELAB": {"L*": 79, "a*": 5, "b*": 3, "C*": 5}, "sunlight_absorbed_by_an_opaque_piece_percent": 48, "daylight_through_a_10_nm_film_percent": 20, "absorption_of_a_small_sphere_in_water_um2_per_um3": {"400 to 700 nm": 12, "700 to 1350 nm": 3.9}, "mean_interband_ε2_from_800_to_2500_nm": 21}, "structure": {"cell": {"a": 7.849}, "sites": [["Mg", "8c", 0.25, 0.25, 0.25], ["Rh", "2a", 0, 0, 0], ["Rh", "12d", 0.25, 0, 0.5], ["P", "12e", 0.3198, 0, 0]], "relaxed_in": "r²SCAN", "starting_structure": "a measured one from the Crystallography Open Database"}, "ground_state": {"method": "r²SCAN", "program": "dft", "energy_above_hull_meV_per_atom": 0, "magnetic_order": "none"}, "notes_on_the_results": {"notes": ["The mean ε₁ first rises through zero at 0.51 eV, but with an ε₂ of 29 that is too damped to count as a plasmon. The lowest zero that is sharp, or has little loss, is the plasmon at 20.35 eV.", "Up to 8 eV, the mean ε₂ of the transitions between bands has local peaks of 31 at 2.0 eV and 22 at 2.8 eV. It is already over 1 at 0.3 eV, the lowest energy that is looked at, so no onset is given. A clear window, in which it stays under 1 just above the plasmon, is looked for only where the plasmon lies under 5 eV.", "Between 0.5 and 5 eV, a small sphere of it in water absorbs with its most prominent peak at 4.48 eV, where its cross-section for each volume is 59 μm² per μm³ and ε is 0.11 + 5.9i. The sphere's plasmon needs ε₁ near −3.5 and a small ε₂."]}, "run_times": {"this_property": ["r²SCAN single point with independent-particle optics (17 atoms, 7×7×7 k-mesh, 110 empty bands): 14 min on 4 vCPUs (AMD EPYC)."]}}